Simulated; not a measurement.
{"formula": "BiNi2SbO6", "space_group": "R3", "property": "surface energy and band edges", "of": {"face": "(0 0 0 1)", "terminations": ["Ni, with 3 O at 1.01 Å and Sb at 1.90 Å beneath it as cut", "Bi, with 3 O at 0.80 Å beneath it as cut"]}, "method": {"name": "r²SCAN+U (U = 2.4 eV on Ni) on a slab", "program": "dft"}, "notes": ["The cut breaks 12.2 Bi–O (2.49 Å) and 12.2 Ni–O (2.18 Å) bonds per nm², for the two new faces together.", "The slab's two sides differ, so its energy and stress are their means, and any pair of numbers is in the order of the terminations.", "With a U, the d or f electrons at a face may have several states, and no other was sought.", "The slab is bare and stoichiometric. A learned potential (PET-OMat) chose its cut.", "The values leave out spin–orbit coupling.", "The remaining notes are on the crystal's structure and ground state.", "In our tests on oxides of divalent Mn or Ni, the gap in r²SCAN with a U was mostly too narrow, by up to 1.8 eV.", "With spin–orbit coupling a gap in r²SCAN+U is usually too narrow, so it needn't be nearer the real one than the gap without.", "r²SCAN+U can choose the wrong magnetic order, or give one to a crystal that really has none."], "caution": "Some of these results are doubtful; see the notes after them.", "values": {"mean_surface_energy_J_per_m2": null, "ionisation_energy_eV": null, "electron_affinity_eV": null}, "structure": {"cell": {"a": 5.339, "c": 14.487}, "sites": [["Bi", "3a", 0, 0, 0], ["Ni", "3a", 0, 0, 0.2098], ["Ni", "3a", 0, 0, 0.7193], ["Sb", "3a", 0, 0, 0.5174], ["O", "9b", 0.0038, 0.3419, 0.7891], ["O", "9b", 0.0771, 0.7138, 0.2779]], "relaxed_in": "r²SCAN+U (U = 2.4 eV on Ni)", "starting_structure": "a calculated one from the Alexandria database", "slab": {"atoms": 50, "thickness_A": 24.1, "surface_cell": {"a": 5.34, "b": 5.34, "gamma": 120.0}}}, "ground_state": {"method": "r²SCAN+U", "program": "dft", "energy_above_hull_meV_per_atom": 63, "magnetic_order": "ferrimagnetic"}, "notes_on_the_results": {"notes": ["As cut, the slab has an electric field inside, from a polar cut or from charge that passes between its sides, and it wasn't relaxed. Another termination of this face needn't have one. Such a field tilts a slab's levels, and makes its energy depend on its thickness. So its figures are unreliable, and none is given as a value.", "The remaining notes are on the crystal's structure and ground state.", "Its opposed Ni moments are equal, as in an antiferromagnet, and it counts as ferrimagnetic only because no symmetry relates their sites."], "on_the_method": {"known_error": "None applies, since it gives no value."}}, "run_times": {"this_property": ["The learned potential PET-OMat, first guess at the structure, which DFT may not use (10 atoms): 10 s on 4 vCPUs (Intel Xeon).", "The learned potential PET-OMat, screening and relaxations of candidate slabs, 2 runs (at most 96 atoms): 1.7 min (1 face) and 5.8 min (13 faces) on 16 vCPUs (AMD EPYC).", "r²SCAN+U single point, 6 runs (spin-polarised): from 32 s (50 atoms, 16 k-points, cell with vacuum) to 18 min (90 atoms, 55 k-points, cell with vacuum) on 16 vCPUs (AMD EPYC), summing to 27 min.", "r²SCAN+U single point, 2 runs (10 atoms, spin-polarised): 17 s (80 k-points) and 18 s (104 k-points) on 4 vCPUs (AMD EPYC).", "r²SCAN+U single point with band energies (10 atoms, 4×4×4 k-mesh, bands at 1 k-point, spin-polarised): 9 s on 4 vCPUs (AMD EPYC).", "HSE06 single point with band energies (10 atoms, 4×4×4 k-mesh, bands at 2 k-points, spin-polarised): 43 s on 16 vCPUs (AMD EPYC).", "Together these used 9.6 vCPU-hours.", "These runs were for 2 cuts of its faces together."]}}